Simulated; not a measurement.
{"formula": "Fe3Ni2Pt4", "space_group": "C2/m", "property": "electric field gradients and quadrupole couplings", "method": {"name": "r²SCAN", "program": "our DFT code", "known_error": "These runs use our DFT code's usual PAW data, as the ground state did."}, "notes": ["The gradients are for atoms at rest. Vzz is the tensor's principal value of largest size. A coupling is the size of eQVzz/h, for the isotope's tabulated quadrupole moment Q (Stone, IAEA, INDC(NDS)-0833, 2021). A site's number counts its element's sites in the structure's order.", "Spin–orbit coupling is left out, which can move the gradients at and beside Pt. In our tests it moved some heavy elements' by next to nothing, and Bi's in Bi₂Se₃ by over half.", "The gradients are those of the magnetic state, whose order, uneven filling of the orbitals or slight distortion can give a site a gradient or an asymmetry that the structure's symmetry forbids. Where it makes a site's atoms differ, the largest is given. An NQR line leaves out the hyperfine field of that order, which would split it.", "The remaining notes are on the crystal's structure and ground state.", "r²SCAN puts the magnetic metals Cr, Fe and Co too low in energy beside many of their compounds, so one that has been made can seem unstable, most of all where that element is among its competing phases.", "r²SCAN can give a metal moments that are too large, or that the real one lacks, and can choose the wrong order."], "caution": "Some of these results are doubtful; see the notes after them.", "structure": {"cell": {"a": 8.291, "b": 3.833, "c": 7.949, "beta": 107.3}, "sites": [["Fe", "2a", 0, 0, 0], ["Fe", "4i", 0.3357, 0, 0.4399], ["Ni", "4i", 0.3222, 0, 0.7665], ["Pt", "4i", 0.0137, 0, 0.3349], ["Pt", "4i", 0.3352, 0, 0.1108]], "relaxed_in": "r²SCAN", "starting_structure": "a calculated one from the Alexandria database"}, "values": {"sites": {"Fe1": {"Vzz_1e21_V_per_m2": -2.7, "asymmetry": 0.12}, "Fe2": {"Vzz_1e21_V_per_m2": -1.86, "asymmetry": 0.83}, "Ni": {"Vzz_1e21_V_per_m2": -2.46, "asymmetry": 0.03, "isotope": "61Ni", "quadrupole_coupling_size_MHz": 9.64, "highest_NQR_line_MHz": 4.82}, "Pt1": {"Vzz_1e21_V_per_m2": 3.86, "asymmetry": 0.76, "Vzz_axis": "along a"}, "Pt2": {"Vzz_1e21_V_per_m2": 7.6, "asymmetry": 0.04, "Vzz_axis": "at 41° to its shortest bond (to Fe)"}}}, "ground_state": {"method": "r²SCAN", "program": "our DFT code", "energy_above_hull_meV_per_atom": 34, "magnetic_order": "ferromagnetic"}, "notes_on_the_results": {"notes": ["By Löwdin's projections in our DFT code, Pt1's d orbitals hold 9.06 electrons, and dxy + dx²−y² − (dxz + dyz)/2 − dz² is 0.00, with z along the axis of Vzz; Pt2's d orbitals hold 9.06 electrons, and dxy + dx²−y² − (dxz + dyz)/2 − dz² is −0.06, with z along the axis of Vzz. These counts move charge from anions to cations, so they compare only between sites with like neighbours, and to about 0.03 electron. A positive imbalance makes Vzz more positive, but uneven p orbitals, which aren't counted, often outweigh it.", "The gradient at Pt1 and Pt2 is what is left of large parts that cancel.", "The gradient at Ni is less sure than the known error says. In our repeats of gradients over 0.3 × 10²¹ V/m² that passed our other checks, our DFT code's and VASP's sizes differed by over a quarter at 17 of 48 sites of Ni, against 4% of the sites of most other elements.", "At Fe1, Fe2 and Ni, a coarser mesh of k-points may change the gradient by up to a quarter, or by 0.04 × 10²¹ V/m² where it is small.", "We haven't compared a gradient at Pt1 and Pt2 with measurement, so the known error doesn't cover it.", "Where the asymmetry is near 1, Vzz's sign and axis say little."]}, "run_times": {"this_property": ["Our DFT code, r²SCAN single point with electric field gradients (9 atoms, 3,456 k-points, spin-polarised): 4.0 min on 16 vCPUs (Intel Xeon).", "Our DFT code, r²SCAN single point with electric field gradients on a coarser k-mesh as a check (9 atoms, 1,600 k-points, spin-polarised): 94 s on 16 vCPUs (Intel Xeon).", "Our DFT code, r²SCAN single point (9 atoms, 768 k-points, spin-polarised): 90 s on 16 vCPUs (AMD EPYC).", "Together these used 1.9 vCPU-hours."]}}